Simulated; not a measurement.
{"fragment": "SiCl4", "formula": "SiCl4", "covered_by": "acac*, 4 in the cell, or 2.6 a nm²", "abbreviations": {"acac": "acetylacetonate, C5H7O2"}, "face": "CoSi(100)", "about": "Part of a network of reactions for the thermal atomic layer deposition of CoSi on itself. The slab was cut from the crystal at rev-vdW-DF2's lattice (a = 4.419 Å), and is 7.5 Å thick, with its lowest 50% of atoms held and Co and Si outermost. In rev-vdW-DF2 it had the lowest surface energy, by only 1 to 3%, of 29 endings of 6 low-index faces that aren't polar, each in its smallest cell, at chemical potentials midway between those of the film's equilibria with its two neighbouring solids. In rev-vdW-DF2's tests of this slab with Cl, CO and an adatom, a finer k-mesh than the energies' moved an energy of adsorption by up to 0.008 eV (0.5%), a wider cell (where the site was the same) by 0.005 eV (0.3%), and more held layers by 0.01 eV (0.7%), where the percentages are of those energies' mean size. The clean slab has no moment in rev-vdW-DF2, but r²SCAN+rVV10 has a magnetic state that is 20 meV an atom lower, which isn't used.", "method": "Plane-wave PAW DFT in our DFT code. rev-vdW-DF2 made the structures and vibrations, from starts that learned potentials proposed, and r²SCAN+rVV10, optB88-vdW and RPBE are single points on those structures. optB88-vdW is close kin to rev-vdW-DF2, so their agreement shows little. RPBE has no dispersion, so it binds large fragments too weakly, to the slab and to each other. A star marks what is adsorbed. Energies are electronic, with no zero-point energy unless they say so. PET-MAD ran with D3 dispersion. The slab is Co64Si64, with its lowest 64 atoms held, in a cell of 1.56 nm² by 27.5 Å, with a dipole correction. Its k-mesh is 2×2 shifted for structures and 2×2 shifted for energies, which are extrapolated from a Gaussian smearing of 0.2 eV. Each energy had a search for lower electronic states. rev-vdW-DF2's also tested for a magnet, and the other methods have spin only where it found one. In a bond or a structure the slab's atoms are marked (s) and the layer's (l), and z is from the slab's highest atom under the layer alone. Atoms count as bonded within 1.22 times the sum of their covalent radii plus 0.1 Å, and hollows of different stacking aren't told apart. Wavenumbers are with the slab held still, so by the reduced mass the stretch of a bond to one of its atoms is too low, by up to about half where that atom is much the lighter. The layer is held still too, so the stretch of a heavy atom's bond to one of its light atoms can be several times too low. The layer's copies are spectators, and whatever the equation names is added to them. Every structure has that same count, which stay whole on the slab but are arranged anew, and its energy is taken against the layer alone, as its own search arranged it, which needn't be the lowest way. What is added can squeeze the spectators into the rest of a small cell, which can cost more than on a wide face at this coverage. Only a metal atom that is added, bare or in a complex, may bond to spectators, and not if one of its ligands is their like. Any other bond to one counts as another species, and so as another step. Whether such a layer would form, or last at a process's temperature, isn't tested here.", "the_layer_alone_in_rev-vdW-DF2": {"copies_by_their_bonds": {"C to 1 Co (×3); O to 1 Si (×2)": 1, "C to 1 Co (×2); O to 1 Si (×2)": 1, "C to 1 Co; C to 1 Co and 1 Si; O to 1 Si (×2)": 1, "O to 1 Co; O to 1 Si": 1}}, "known_errors": ["Against 9 binding energies of H, O and small molecules on Ru, Rh and Ir, derived from measurements, the mean absolute error was 0.33 eV (29% of the mean size) in rev-vdW-DF2, 0.49 (43%) in r²SCAN+rVV10, 0.33 (29%) in optB88-vdW and 0.29 (25%) in RPBE. In rev-vdW-DF2, all of them were too strong. RPBE's error is mostly that of NH₃ and two alkanes, which it binds too weakly or not at all. In rev-vdW-DF2, 7 differences between them of over 0.2 eV (0.61 on average) were 25% off, and 100% had the right sign. So rev-vdW-DF2 missed our pass mark (0.2 eV and 25%, with differences under 50% off and 85% right in sign). Trends between faces are barely tested. No measured case had a halogen, a precursor or a large ligand, or was on Mo or a compound.", "That check is of clean faces. Among spectators only two values were checked, water's binding among O on Ru and CO's barrier to burning among O on Rh (with 0.44 of a layer, against the measured 0.5), and the mean absolute error was 0.18 eV (20% of the mean size) in rev-vdW-DF2, 0.33 (37%) in r²SCAN+rVV10, 0.18 (21%) in optB88-vdW and 0.27 (30%) in RPBE. These are too few for a pass.", "A lower arrangement may exist. A fragment that is no step's reactant has seldom had such a start.", "Of 161 random states and tops on covered faces, a search twice as long from another seed found one lower by over 0.1 eV for 29 (18%), by 1.12 eV at most, and only a higher one for 25. It found one for 1 of the 2 that had none.", "In 14 random cases with no spin in the narrower cells, VASP's r²SCAN+rVV10 gave the saddles' heights over their two ends within 0.008 eV of this program's on average (1.0% of their mean size), and 0.04 eV at worst."], "search": "The learned potential PET-MAD relaxed 56 starts, and then 32 changes to the lowest. The starts brought the free molecule down onto the layer or into a hole in it, or took its poses from the clean face, so a lower form may lie behind a barrier. Some were set aside, as a spectator broke up (1 start); it broke up (1 start). Another learned potential relaxed the lowest again. DFT relaxed 4 of the proposed structures.", "reaction": "SiCl4(g) → SiCl4*", "its_energy_eV": {"covered": {"rev-vdW-DF2": -0.43, "r²SCAN+rVV10": -0.45, "optB88-vdW": -0.61, "RPBE": 0.18, "range": "0.79 eV, 189% of their mean size (0.18 eV without RPBE)", "signs": "differ, but only by RPBE's"}, "clean": {"rev-vdW-DF2": -0.63, "r²SCAN+rVV10": -0.74, "optB88-vdW": -0.71, "RPBE": 0.26}}, "rise_from_the_clean_face_eV": {"rev-vdW-DF2": 0.2, "r²SCAN+rVV10": 0.29, "optB88-vdW": 0.11, "RPBE": -0.08, "range": "0.37 eV, 218% of their mean size (0.18 eV without RPBE)", "signs": "differ, but only by RPBE's"}, "in_rev-vdW-DF2": {"bonded": "it lies clear of the slab", "bonded_on_the_clean_face": "Cl to 1 Co", "bonds_to_the_slab_Å": "none, and the nearest contact is 4.62 Å", "own_bonds_Å": {"Cl1–Si2": 2.04, "Si2–Cl3": 2.02, "Si2–Cl4": 2.04, "Si2–Cl5": 2.04}, "bader_charge_e": -0.0, "bader_charges_e": {"Cl1": -0.72, "Si2": 2.87, "Cl3": -0.7, "Cl4": -0.72, "Cl5": -0.72}, "work_function_eV": {"the_layer_alone": 3.63, "with_it": 3.75}, "wavenumbers_cm-1": "16 24 28 31 35 45 139 142 206 208 210 395 579 580 601", "to_the_nearest_spectators_Å": ["Cl4–H(l) 2.96", "Cl3–H(l) 3.06", "Cl3–O(l) 3.10"], "structure_Å": "Cl1 0.00 0.00 5.06; Si2 0.10 -2.00 5.45; Cl3 1.36 -2.90 4.15; Cl4 -1.77 -2.82 5.28; Cl5 0.75 -2.27 7.37; H(l) -2.75 -0.93 3.22; H(l) 4.37 -3.43 3.99; O(l) 2.11 -4.13 1.41"}, "notes": ["Some of the clean face's values are from a cell of another width.", "SiCl4* is bound differently on the clean face (Cl to 1 Co), so the two faces' values are of unlike states."], "run_times": ["a search for a fragment's layers with the learned potential PET-MAD (268 atoms): 9,609 s on 16 vCPUs (AMD EPYC).", "anneals by molecular dynamics, and relaxations with a learned potential, and not DFT (184 atoms): 136 s on one shared H100.", "relaxations with a learned potential, and not DFT, 2 runs (184 to 189 atoms): 2 to 4 s each on one shared H100.", "rev-vdW-DF2 relaxation of a slab in our DFT code, 8 runs (184 to 189 atoms): 360 to 2,618 s each on 16 vCPUs (AMD EPYC, Intel Xeon).", "rev-vdW-DF2 single point on a slab in our DFT code, with a search for lower electronic states, 3 runs (184 to 189 atoms): 101 to 5,719 s each on 16 vCPUs (AMD EPYC, Intel Xeon).", "a search for a fragment's poses with the learned potential PET-MAD (133 atoms): 698 s on 16 vCPUs (AMD EPYC).", "a search for a fragment's poses among spectators with the learned potential PET-MAD (189 atoms): 2,138 s on 16 vCPUs (Intel Xeon).", "r²SCAN+rVV10 single point on a slab in our DFT code, with a search for lower electronic states, 2 runs (184 to 189 atoms): 326 to 383 s each on 16 vCPUs (AMD EPYC).", "optB88-vdW single point on a slab in our DFT code, with a search for lower electronic states, 2 runs (184 to 189 atoms): 64 to 100 s each on 16 vCPUs (AMD EPYC).", "RPBE single point on a slab in our DFT code, with a search for lower electronic states, 2 runs (184 to 189 atoms): 59 to 63 s each on 16 vCPUs (AMD EPYC).", "rev-vdW-DF2 force constants of an adsorbate by finite differences in our DFT code (189 atoms): 953 s on 16 vCPUs (AMD EPYC)."]}